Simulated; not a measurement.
{"formula": "RuTe2", "space_group": "Pa-3", "property": "infrared spectrum", "method": {"name": "r²SCAN, from the harmonic vibrations at Γ and the Born charges", "program": "dft", "known_error": "In our tests of r²SCAN on 200 measured infrared and Raman lines of 41 crystals, half of the frequencies were within 1.6% and nine in ten within 7%, soft ones worst, but no intensity was compared with a measurement."}, "notes": ["By symmetry, the optical modes are Ag + Eg + 3Tg, seen in Raman spectra alone; 5Tu, seen in infrared spectra alone; and 2Au + 2Eu, seen in neither.", "Only a few kinds of bond are examined in naming a mode's motion, so it may also stretch others.", "The lines are at their harmonic, transverse frequencies. Stability away from Γ wasn't calculated. Intensities are areas, averaged over directions and for a mole of the formula as it's written. A relative one has the largest as 100, and is null where symmetry forbids the line. Only the main shares of the kinetic energy are given.", "The values leave out spin–orbit coupling.", "The remaining notes are on the crystal's structure and ground state.", "A real form can lie above another if it is made at high pressure or temperature. DFT can also misrank two forms, as r²SCAN puts rutile above anatase, and hcp Co above bcc."], "caution": "The crystal's structure or ground state is in some doubt; see the notes after the results.", "structure": {"cell": {"a": 6.442}, "sites": [["Ru", "4a", 0, 0, 0], ["Te", "8c", 0.3734, 0.3734, 0.3734]], "relaxed_in": "r²SCAN", "starting_structure": "a measured one from the Crystallography Open Database"}, "values": {"infrared_active_lines": 5, "strongest_line_cm-1": 229, "its_intensity_km_per_mol": 952, "total_intensity_km_per_mol": 1166, "highest_polar_longitudinal_frequency_cm-1": 260, "lines": [{"frequency_cm-1": 105, "symmetry": "Tu", "relative_intensity": 0, "raman_active": false, "kinetic_energy": "Te 82%, Ru 18%"}, {"frequency_cm-1": 106, "symmetry": "Au", "relative_intensity": null, "raman_active": false, "kinetic_energy": "Te 84%, Ru 16%"}, {"frequency_cm-1": 129, "symmetry": "Eu", "relative_intensity": null, "raman_active": false, "kinetic_energy": "Te 72%, Ru 28%"}, {"frequency_cm-1": 150, "symmetry": "Eg", "relative_intensity": null, "raman_active": true, "kinetic_energy": "Te 100%"}, {"frequency_cm-1": 155, "symmetry": "Tg", "relative_intensity": null, "raman_active": true, "kinetic_energy": "Te 100%"}, {"frequency_cm-1": 155, "symmetry": "Tu", "relative_intensity": 10, "raman_active": false, "kinetic_energy": "Te 79%, Ru 21%"}, {"frequency_cm-1": 175, "symmetry": "Ag", "relative_intensity": null, "raman_active": true, "kinetic_energy": "Te 100%", "motion": "stretches Te–Te"}, {"frequency_cm-1": 176, "symmetry": "Tg", "relative_intensity": null, "raman_active": true, "kinetic_energy": "Te 100%"}, {"frequency_cm-1": 180, "symmetry": "Au", "relative_intensity": null, "raman_active": false, "kinetic_energy": "Ru 84%, Te 16%", "motion": "stretches Ru–Te"}, {"frequency_cm-1": 190, "symmetry": "Tu", "relative_intensity": 4, "raman_active": false, "kinetic_energy": "Ru 74%, Te 26%", "motion": "stretches Ru–Te"}, {"frequency_cm-1": 198, "symmetry": "Tg", "relative_intensity": null, "raman_active": true, "kinetic_energy": "Te 100%", "motion": "stretches Te–Te"}, {"frequency_cm-1": 206, "symmetry": "Tu", "relative_intensity": 7, "raman_active": false, "kinetic_energy": "Ru 88%", "motion": "stretches Ru–Te"}, {"frequency_cm-1": 211, "symmetry": "Eu", "relative_intensity": null, "raman_active": false, "kinetic_energy": "Ru 72%, Te 28%", "motion": "stretches Ru–Te"}, {"frequency_cm-1": 229, "symmetry": "Tu", "relative_intensity": 100, "raman_active": false, "kinetic_energy": "Ru 71%, Te 29%", "motion": "stretches Ru–Te"}]}, "ground_state": {"method": "r²SCAN", "program": "dft", "energy_above_hull_meV_per_atom": 11, "magnetic_order": "none"}, "notes_on_the_results": {"notes": ["The Born charges, as means over directions and each element's atoms, are −5.28 for Ru and 2.64 for Te. A flat surface's strongest phonon polariton, at which the permittivity is −1, lies at 258 cm⁻¹.", "The remaining notes are on the crystal's structure and ground state.", "The crystal lies 11 meV per atom above another structure of this formula, a measured one (COD 1528256) in space group Pnnm.", "In r²SCAN, a gap as narrow as this crystal's is often half the real one, or less."]}, "run_times": {"this_property": ["r²SCAN DFPT Γ-point phonons, permittivity and Born charges with their ground state (12 atoms, 128 k-points, further k-points of its own for the field's response): 82 s on 16 vCPUs (AMD EPYC)."]}}